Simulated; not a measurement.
{"formula": "BaLa2Sc2O7", "space_group": "P4_2/mnm", "property": "lattice thermal conductivity", "of": {"temperature_K": 300}, "method": {"name": "the phonons' Boltzmann equation with three-phonon, four-phonon and isotope scattering, and wave-like tunnelling between branches, on forces from r²SCAN", "program": "The DFT code, phono3py 4.13 and FourPhonon 1.3, with our own scripts for the force constants", "known_error": "In our test of r²SCAN near 300 K on 44 crystals that are bonded in three dimensions, it lay typically 13% above single crystals' measured values and 50% above polycrystals', and one in ten was off by a factor of 2."}, "notes": ["The crystal is taken as perfectly ordered, and any mixing of its elements on one kind of site, as in a solid solution, would usually lower the conductivity, and greatly if their masses differ widely.", "The conductivity is a mean over directions, for the perfect lattice as it is at 0 K, whether or not that survives to this temperature.", "The force constants were fitted to the forces in 30 randomly displaced supercells, with Born charges found by perturbation theory with r²SCAN.", "The strongest bonds set the cubic forces' share, which says little of a loosely held atom.", "The carriers' medians are weighted by the heat that each mode carries, and that of the free path needn't be the product of the other two. These medians follow whichever modes still carry the heat, so more scattering can raise them.", "Branches are counted from the lowest at each wavevector.", "The phonons' mesh has 75 wavevectors, and a listed mode's share of the heat is that of all its equivalent wavevectors together. The modes nearest Γ also stand for the longer waves that the mesh misses, so their shares, and those of the lowest frequencies, depend on the mesh.", "Tunnelling between branches is in the conductivity, and is left out of the shares of the heat and of the medians.", "The grains' walls are taken to scatter every phonon.", "Wavevectors q are in the reciprocal axes of the conventional cell.", "The remaining notes are on the crystal's structure and ground state.", "The gap in r²SCAN is typically 20 to 30% too narrow, by our tests."], "caution": "Some of these results are doubtful; see the notes after them.", "values": {"conductivity_W_per_m_K": 3.4, "conductivity_by_axis_W_per_m_K": null, "isotopically_pure_conductivity_W_per_m_K": 3.4, "conductivity_in_100_nm_grains_W_per_m_K": 2.5, "frequency_below_which_heat_is_carried_in_100_nm_grains_cm-1": {"50%": 60, "90%": 325}, "percent_of_heat_by_the_lowest_three_branches_in_100_nm_grains": 47, "lattice_thermal_diffusivity_mm2_per_s": 1.4, "isochoric_heat_capacity_MJ_per_m3_K": 2.36, "heat_carriers": {"median_free_path_nm": 42, "median_speed_km_per_s": 2.8, "median_lifetime_ps": 15, "percent_of_heat_capacity_that_carries_half_the_heat": 0.44}, "frequency_below_which_heat_is_carried_cm-1": {"50%": 44, "90%": 255}, "percent_of_heat_by_frequency_cm-1": {"0 to 50": 52, "50 to 100": 30, "100 to 150": 3, "150 to 200": 3, "200 to 250": 3, "250 to 300": 3, "300 to 350": 3, "over 350": 5}, "percent_of_heat_by_branch": {"1": 21, "2": 31, "3": 8, "4": 6, "5": 5, "6": 6, "7 to 144": 22}, "modes_that_carry_the_most_heat": [{"branch": 2, "at": "q = (1/5, 0, 0)", "equivalent_wavevectors": 4, "frequency_cm-1": 40, "speed_km_per_s": 3.3, "lifetime_ps": 32, "percent_of_heat": 10.0}, {"branch": 2, "at": "q = (1/5, 0, 1/3)", "equivalent_wavevectors": 8, "frequency_cm-1": 43, "speed_km_per_s": 2.8, "lifetime_ps": 20, "percent_of_heat": 7.7}, {"branch": 1, "at": "q = (1/5, 0, 0)", "equivalent_wavevectors": 4, "frequency_cm-1": 40, "speed_km_per_s": 3.0, "lifetime_ps": 24, "percent_of_heat": 6.6}, {"branch": 1, "at": "q = (1/5, 0, 1/3)", "equivalent_wavevectors": 8, "frequency_cm-1": 40, "speed_km_per_s": 2.8, "lifetime_ps": 15, "percent_of_heat": 5.5}, {"branch": 3, "at": "q = (0, 0, 1/3)", "equivalent_wavevectors": 2, "frequency_cm-1": 33, "speed_km_per_s": 6.1, "lifetime_ps": 30, "percent_of_heat": 5.5}, {"branch": 1, "at": "q = (0, 0, 1/3)", "equivalent_wavevectors": 2, "frequency_cm-1": 19, "speed_km_per_s": 3.5, "lifetime_ps": 87, "percent_of_heat": 5.2}, {"branch": 2, "at": "q = (0, 0, 1/3)", "equivalent_wavevectors": 2, "frequency_cm-1": 19, "speed_km_per_s": 3.5, "lifetime_ps": 87, "percent_of_heat": 5.2}, {"branch": 2, "at": "q = (1/5, 1/5, 1/3)", "equivalent_wavevectors": 8, "frequency_cm-1": 55, "speed_km_per_s": 2.7, "lifetime_ps": 13, "percent_of_heat": 3.6}], "heat_capacity_weighted_anharmonic_linewidth_percent_of_frequency": 3.2, "cubic_forces_at_classical_thermal_displacements_percent_of_harmonic": 14, "four_phonon_percent_of_heat_carrying_phonons_scattering": 5, "tunnelling_percent_of_conductivity": 23}, "structure": {"cell": {"a": 5.824, "c": 20.665}, "sites": [["Ba", "4f", 0.2417, 0.2417, 0], ["La", "8j", 0.23, 0.23, 0.1836], ["Sc", "8j", 0.2443, 0.2443, 0.4007], ["O", "4e", 0, 0, 0.0941], ["O", "4e", 0, 0, 0.3759], ["O", "4g", 0.2814, 0.7186, 0], ["O", "8h", 0, 0.5, 0.11], ["O", "8j", 0.305, 0.305, 0.2921]], "relaxed_in": "r²SCAN", "starting_structure": "a calculated one from the Materials Project"}, "ground_state": {"method": "r²SCAN", "program": "dft", "energy_above_hull_meV_per_atom": 0, "magnetic_order": "none"}, "notes_on_the_results": {"notes": ["The values by direction aren't settled, since the mesh of phonons is too coarse for them.", "The conductivity would be 5% higher without four-phonon scattering, and unchanged in the relaxation-time approximation.", "Our own correction for the longest sound waves, which phono3py's mesh samples poorly, gives 11% of the conductivity.", "Tunnelling isn't calculated again for the mean values without four-phonon scattering, with one isotope of each element and in grains, but is held at 0.79 W/(m K).", "By the fitted force constants, the lowest optical mode at Γ is 52 cm⁻¹, moving the atoms mostly perpendicular to c, with 57% of its kinetic energy on Ba, 19% on La, 13% on Sc and 11% on O; and the lowest mode of the waves that double the cell, at Z, is 29 cm⁻¹, moving the atoms mostly perpendicular to c, with 45% of its kinetic energy on La, 24% on Ba, 17% on O and 14% on Sc. Under 40 cm⁻¹ the fit can be off by tens of cm⁻¹, and can hide a weak instability.", "A separate calculation of its harmonic spectrum, by frozen waves, found no imaginary mode at its own wavevectors."]}, "run_times": {"this_property": ["Drawing of randomly displaced supercells: 4 s on 4 vCPUs (Intel Xeon).", "r²SCAN single point, 34 runs: from 23 s (144 atoms, 2 k-points) to 2.0 min (240 atoms, 3 k-points) on 16 vCPUs (AMD EPYC), summing to 34 min.", "r²SCAN DFPT permittivity and Born charges with their ground state (48 atoms, 16 k-points, further k-points of its own for the field's response): 5 s on one H100 GPU.", "phono3py and FourPhonon, phonon Boltzmann transport with three-phonon scattering and randomly sampled four-phonon processes, after a fit of force constants to given forces (48 atoms, 75 three-phonon q-points): 6.9 min on 16 vCPUs (Intel Xeon).", "Together these used 11 vCPU-hours and 5 s of an H100."]}}